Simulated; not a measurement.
{"property": "migration barrier of a dopant or an impurity", "host": "TiSi2", "host_structure": "C54", "guest": "H", "defect": "interstitial H", "definition": "The highest point of the lowest path that was found on which the guest can travel without end in at least one direction, counted from the defect's lowest form (a form is a relaxed local minimum). As for diffusion in equilibrium, the path needn't pass through that form, though a guest that starts there has to get out of it first. The guest may take a host atom's site while that atom stays beside it (within 3.3 Å for the lowest form, unless the path has a lower one, and about 4.7 Å on the way). It leaves out the energy to form the defect, and any trapping at others.", "method": "Plane-wave PAW DFT in our DFT code, on the host's r²SCAN lattice, with the supercell fixed and all atoms free. Forms were relaxed from many starts and joined by climbing-image elastic bands, in r²SCAN at 420 eV, in 96 sites with 2×2×2 k-points. In all it took 22 relaxations and 20 bands in r²SCAN. r²SCAN's barrier is from single points on the deciding structures, at 520 eV with 4×4×4 k-points. It has no spin polarisation. There is no zero-point, thermal, spin–orbit or added dispersion term.", "known_errors": "r²SCAN missed 13 measured barriers of H, C, N and O in elemental metals by 0.18 eV on average (at worst 0.60 too high). No compound was checked. The search can miss a lower form or path. A second one, with other random starts and twice the effort, moved 3 of 97 barriers by over 0.1 eV. VASP, on the same structures, came within 0.02 eV of 18 r²SCAN barriers of closed-shell defects in hosts with a gap, on average, and 0.11 at worst.", "migration_barrier_eV": {"r2SCAN": 0.39}, "r2SCAN_barrier_is_for_travel": "along [1 1 0]", "directions": {"about": "These are r²SCAN's as relaxed, and those by extent count from form A. Directions and planes are in the conventional cell, and stand for their equivalents, which together may span more dimensions than one path does. All but the lowest had a lighter search, and so are upper bounds.", "r2SCAN_barriers_by_extent_of_travel_eV": {"along [1 1 0]": 0.39, "in all three dimensions": 0.47}}, "path": {"about": "Structures and energies here are r²SCAN's as relaxed, before the final single points, and energies count from form A. A letter stands for all of a form's copies by symmetry, and a hop may be taken either way. Up to five of the lowest forms are listed, with those on the path. Other atoms than those named may lie well off their sites.", "forms": {"A": {"r2SCAN_energy_eV": 0.0, "is": "H between the sites. Nearest to the guest are 2 Si at 1.78 to 1.83 Å and 2 Ti at 1.82 to 1.84 Å."}, "B": {"r2SCAN_energy_eV": 0.07, "is": "H between the sites. Nearest to the guest are 2 Si at 1.73 to 1.82 Å and 2 Ti at 1.81 to 1.82 Å."}}, "hops": [{"hop": 1, "between": ["B", "A"], "largest_moves": "H by 1.4 Å", "r2SCAN_energies_along_it_eV": [0.07, 0.14, 0.19, 0.1, 0.0]}, {"hop": 2, "between": ["B", "B"], "largest_moves": "H by 1.3 Å", "r2SCAN_energies_along_it_eV": [0.07, 0.23, 0.39, 0.22, 0.07], "is_the_highest": true}, {"hop": 3, "between": ["B", "A"], "largest_moves": "H by 1.1 Å", "r2SCAN_energies_along_it_eV": [0.07, 0.1, 0.09, 0.03, 0.0]}], "a_sequence_of_hops_that_repeats": [1, 2, 3], "at_the_highest_saddle": "Nearest to the guest are 2 Si at 1.67 Å and 1 Ti at 1.79 Å."}, "r2SCAN_as_relaxed_by_sites_in_the_supercell_eV": {"96": 0.39}, "structures": {"about": "The cells are the host's r²SCAN ones. The atoms are those within 4.5 Å of the guest, in Å from it, as r²SCAN relaxed them. The saddle needn't lie beside the lowest form.", "space_group": "Fddd (70)", "conventional_cell_ang": [[4.78, 0.0, 0.0], [0.0, 8.231, 0.0], [0.0, 0.0, 8.519]], "supercell_ang": [[0.0, 8.231, -8.519], [0.0, -8.231, -8.519], [-9.56, 8.231, 0.0]], "lowest_form": ["H 0.00 0.00 0.00", "Si -0.17 -1.41 1.07", "Ti -1.36 -0.54 -1.09", "Si 1.12 0.89 -1.13", "Ti -0.16 1.53 1.01", "Si 1.06 -1.92 -1.14", "Si 2.27 0.20 1.04", "Si -2.59 0.19 1.03", "Si -1.37 2.27 -1.12", "Si -0.15 0.19 -3.22", "Ti 1.03 -0.53 3.15", "Si -1.36 0.81 3.14", "Ti 2.22 -2.58 1.01", "Ti 3.41 -0.53 -1.11", "Si -1.36 -3.32 -1.12", "Ti -2.55 -2.59 1.02", "Si 2.24 2.88 1.02", "Ti 1.03 3.59 -1.11", "Si -1.39 -1.86 3.18", "Si -2.56 2.88 1.02", "Si -3.75 0.81 -1.12", "Si 1.04 2.25 3.15", "Si -0.16 -3.98 1.01", "Si 2.24 -1.24 -3.25", "Ti -0.16 -2.59 -3.25", "Ti 2.24 1.54 -3.26", "Si 3.44 2.26 -1.12", "Si -2.55 -1.25 -3.24", "Si -3.75 -1.88 -1.11", "Si -0.16 2.87 -3.25", "Ti -2.55 1.53 -3.24", "Si -0.16 4.31 1.02"], "highest_saddle": ["H 0.00 0.00 0.00", "Si 1.37 -0.89 0.33", "Si -1.37 0.89 0.33", "Ti 0.00 0.00 -1.79", "Ti -1.19 -2.04 0.31", "Ti 1.19 2.04 0.31", "Si 0.00 -1.33 2.44", "Si 0.00 1.33 2.44", "Si -2.40 -1.34 -1.82", "Si 2.40 1.34 -1.82", "Si 0.00 -2.78 -1.82", "Si 0.00 2.78 -1.82", "Si 2.43 -1.35 -1.84", "Si -2.43 1.35 -1.84", "Ti -2.39 -0.01 2.44", "Ti 2.39 0.01 2.44", "Si 1.19 -3.44 0.31", "Si -1.19 3.44 0.31", "Si -3.60 -0.71 0.31", "Si 3.60 0.71 0.31", "Si -1.19 -0.71 -3.94", "Si 1.19 0.71 -3.94", "Ti 3.62 -2.09 0.30", "Ti -3.62 2.09 0.30", "Si -2.38 -2.78 2.43", "Si 2.38 2.78 2.43", "Si -2.40 2.78 2.44", "Si 2.40 -2.78 2.44"]}, "warnings_in_any_run_including_those_set_aside": {"cutoff_below_recommended": "The cutoff of 420 eV is below the recommended 500 eV.", "neb_end_point": "The first end point is at least 0.044 eV higher than another geometry on the same side of the energy maximum, so the barrier from this end point is underestimated."}, "run_times": ["a stretch of the search, which is many r²SCAN relaxations and elastic bands, in our DFT code (97 atoms): 5,766 s on 16 vCPUs (AMD EPYC).", "r²SCAN single point, at the higher cutoff and on the finer mesh, in our DFT code, 7 runs (97 atoms): 127 to 198 s each on 16 vCPUs (AMD EPYC)."]}